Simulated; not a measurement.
{"formula": "RbSnI3", "space_group": "Pnma", "property": "effective masses", "method": {"name": "r²SCAN+rVV10 without spin–orbit coupling or phonons, as the bare bands' conductivity masses, averaged over each edge's carriers at 300 K", "program": "The DFT code and BoltzTraP2 26.3.1", "known_error": "In our tests against HSE06 with spin–orbit coupling, r²SCAN's mean masses were 8% off for the electrons of 12 semiconductors and 13% off for the holes of nine, which were mostly too light."}, "notes": ["A carrier's mass is the harmonic mean over directions.", "The distance to the next band is the least at one k-point, among the states within 0.1 eV of the edge.", "Spin–orbit coupling on its heavy atoms can change the masses markedly.", "Coordinates of k are in the reciprocal axes of the conventional cell.", "The remaining notes are on the crystal's structure and ground state.", "The gap of a halide in r²SCAN+rVV10 is typically 25 to 35% too narrow, by our tests.", "With spin–orbit coupling a gap in r²SCAN+rVV10 is usually too narrow, so it needn't be nearer the real one than the gap without."], "caution": "The crystal's structure or ground state is in some doubt; see the notes after the results.", "values": {"electron_mass_mₑ": 0.58, "electron_masses_by_direction_mₑ": {"along b": 0.23, "along a": 1.1, "along c": 20}, "electron_density_of_states_mass_mₑ": 1.5, "effective_density_of_conduction_states_at_300_K_per_cm3": 4.6e+19, "conduction_bottom_at": "zone-boundary point k = (0.5, 0, 0)", "distance_to_the_next_conduction_band_eV": 0.0, "hole_mass_mₑ": 0.94, "hole_masses_by_direction_mₑ": {"along b": 0.89, "along c": 0.91, "along a": 1.1}, "hole_density_of_states_mass_mₑ": 1.5, "effective_density_of_valence_states_at_300_K_per_cm3": 4.6e+19, "valence_top_at": "near k = (0, 0.17, 0)", "distance_to_the_next_valence_band_eV": 0.0}, "structure": {"cell": {"a": 10.176, "b": 4.698, "c": 17.258}, "sites": [["Rb", "4c", 0.0864, 0.25, 0.1715], ["Sn", "4c", 0.3403, 0.25, 0.9398], ["I", "4c", 0.1972, 0.25, 0.7883], ["I", "4c", 0.3395, 0.25, 0.5053], ["I", "4c", 0.4708, 0.25, 0.1203]], "relaxed_in": "r²SCAN+rVV10", "starting_structure": "a measured one from the Crystallography Open Database"}, "ground_state": {"method": "r²SCAN+rVV10", "program": "dft", "energy_above_hull_meV_per_atom": 0, "magnetic_order": "none"}, "notes_on_the_results": {"notes": ["Two bands meet at the conduction bottom, to within 5 meV.", "The remaining notes are on the crystal's structure and ground state.", "Learned potentials relaxed some other structures of this formula and put them higher, and DFT didn't calculate them, so one may still be lower.", "The ground state's band edges weren't searched for again with spin–orbit coupling, so its gap with that may be too wide."]}, "run_times": {"this_property": ["r²SCAN+rVV10 single point with band energies, 6 runs (20 atoms, 12 k-points): from 14 s (bands at 22 k-points) to 97 s (bands at 320 k-points) on 16 vCPUs (AMD EPYC), summing to 5.7 min.", "r²SCAN+rVV10 single point with band energies (20 atoms, 12 k-points, bands at 1 k-point): 16 s on 4 vCPUs (AMD EPYC).", "BoltzTraP2, band interpolation and Boltzmann transport (20 atoms, 8 bands, 618 irreducible k-points): 8 s on 4 vCPUs (AMD EPYC).", "Together these used 93 vCPU-minutes."]}}